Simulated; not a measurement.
{"formula": "CaAlSi", "space_group": "P-6m2", "property": "Raman spectrum", "method": {"name": "harmonic modes at Γ, from force constants by perturbation theory in r²SCAN", "program": "The DFT code, with our own scripts for the modes and their symmetries", "known_error": "In our tests on 8 metals, half of 23 measured Raman lines were met within 2.1%, but three were 13 to 15% off."}, "notes": ["Only a few kinds of bond are examined in naming a mode's motion, so it may also stretch others.", "The lines' areas aren't calculated.", "The k-points can move a metal's low modes far: in our tests a denser mesh raised one by half in one metal, and made a large imaginary one real in another."], "caution": "Some of these results are doubtful; see the notes after them.", "structure": {"cell": {"a": 4.191, "c": 21.903}, "sites": [["Ca", "1a", 0, 0, 0], ["Ca", "2g", 0, 0, 0.1988], ["Ca", "2g", 0, 0, 0.4006], ["Al", "1d", "1/3", "2/3", 0.5], ["Al", "2h", "1/3", "2/3", 0.307], ["Al", "2i", "2/3", "1/3", 0.0882], ["Si", "1f", "2/3", "1/3", 0.5], ["Si", "2h", "1/3", "2/3", 0.1065], ["Si", "2i", "2/3", "1/3", 0.2937]], "relaxed_in": "r²SCAN", "starting_structure": "a calculated one from the Materials Project"}, "values": {"lines_allowed_by_symmetry": 20, "strongest_line_cm-1": null, "strongest_line_percent_of_area": null, "strongest_line_efficiency_1e-9_per_cm_per_sr": null, "total_efficiency_1e-9_per_cm_per_sr": null, "lines": [{"frequency_cm-1": 60, "symmetry": "E′", "kinetic_energy_and_motion": "Ca 39%, Al 31%, Si 30%"}, {"frequency_cm-1": 66, "symmetry": "E″", "kinetic_energy_and_motion": "Ca 42%, Si 31%, Al 28%"}, {"frequency_cm-1": 70, "symmetry": "A1′", "kinetic_energy_and_motion": "Al 48%, Ca 35%, Si 17%"}, {"frequency_cm-1": 87, "symmetry": "A1′", "kinetic_energy_and_motion": "Al 82%"}, {"frequency_cm-1": 108, "symmetry": "A1′", "kinetic_energy_and_motion": "Si 70%, Al 29%"}, {"frequency_cm-1": 117, "symmetry": "E′", "kinetic_energy_and_motion": "Si 39%, Al 35%, Ca 26%"}, {"frequency_cm-1": 121, "symmetry": "E″", "kinetic_energy_and_motion": "Si 35%, Ca 34%, Al 31%"}, {"frequency_cm-1": 148, "symmetry": "A1′", "kinetic_energy_and_motion": "Si 81%, Ca 17%"}, {"frequency_cm-1": 163, "symmetry": "E′", "kinetic_energy_and_motion": "Ca 71%"}, {"frequency_cm-1": 167, "symmetry": "E″", "kinetic_energy_and_motion": "Ca 65%, Si 19%, Al 16%"}, {"frequency_cm-1": 186, "symmetry": "E″", "kinetic_energy_and_motion": "Ca 59%, Si 23%, Al 19%"}, {"frequency_cm-1": 192, "symmetry": "A1′", "kinetic_energy_and_motion": "Ca 79%"}, {"frequency_cm-1": 195, "symmetry": "E′", "kinetic_energy_and_motion": "Ca 60%, Si 23%, Al 17%"}, {"frequency_cm-1": 206, "symmetry": "E′", "kinetic_energy_and_motion": "Ca 61%, Si 24%"}, {"frequency_cm-1": 213, "symmetry": "A1′", "kinetic_energy_and_motion": "Ca 59%, Al 30%"}, {"frequency_cm-1": 432, "symmetry": "E″", "kinetic_energy_and_motion": "Al 53%, Si 47%; stretches Al–Si"}, {"frequency_cm-1": 433, "symmetry": "E′", "kinetic_energy_and_motion": "Al 54%, Si 45%; stretches Al–Si"}, {"frequency_cm-1": 446, "symmetry": "E″", "kinetic_energy_and_motion": "Al 53%, Si 47%; stretches Al–Si"}, {"frequency_cm-1": 446, "symmetry": "E′", "kinetic_energy_and_motion": "Al 53%, Si 47%; stretches Al–Si"}, {"frequency_cm-1": 456, "symmetry": "E′", "kinetic_energy_and_motion": "Al 53%, Si 47%; stretches Al–Si"}], "optical_modes_by_where_symmetry_allows_them": {"Raman": "6A1′ + 6E″", "infrared": "8A2″", "Raman and infrared": "8E′"}}, "ground_state": {"method": "r²SCAN", "program": "dft", "energy_above_hull_meV_per_atom": 0, "magnetic_order": "none"}, "notes_on_the_results": {"notes": ["In r²SCAN the crystal has no gap, so any laser would be in resonance.", "The lowest frequency is too near zero to tell whether the crystal would distort, since for such a vibration a real one under 39 cm⁻¹ can't be told from an imaginary one.", "An imaginary mode, A2″ at 16i cm⁻¹, isn't Raman-active, and so isn't among the lines.", "A separate calculation of its harmonic spectrum, by frozen waves, found no imaginary mode at its own wavevectors."]}, "run_times": {"this_property": ["r²SCAN DFPT Γ-point phonons with their ground state (15 atoms, 432 k-points): 8.0 min on 16 vCPUs (AMD EPYC)."]}}